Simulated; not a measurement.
{"formula": "LiAgS", "space_group": "Cmme", "property": "refractive index and optical absorption", "method": {"name": "r²SCAN by independent particles, moved to HSE06's gap, without excitons, local fields, phonons or spin–orbit coupling", "program": "dft", "known_error": "In our tests on 54 crystals with direct gaps over 1.2 eV, it missed the refractive index measured below the gap by 3% on average, while Abbe numbers were about a quarter too high, and absorption near the edge was often only half the measured."}, "notes": ["The onsets share the error of HSE06's gap. In our tests on 80 compounds of Cu or Ag, HSE06 missed the measured gap by 0.35 eV on average, and was usually too narrow.", "Coordinates of k are in the reciprocal axes of the conventional cell.", "The remaining notes are on the crystal's structure and ground state.", "r²SCAN puts Cu's and Ag's filled d levels too high, so such a compound's gap is typically 0.6 to 1.1 eV too narrow, and can close."], "structure": {"cell": {"a": 5.965, "b": 6.319, "c": 6.062}, "sites": [["Li", "4a", 0.25, 0, 0], ["Ag", "4f", 0.25, 0.25, 0.5], ["S", "4g", 0, 0.25, 0.1905]], "relaxed_in": "r²SCAN", "starting_structure": "a calculated one from the Open Quantum Materials Database"}, "values": {"refractive_index_at_long_wavelengths": 2.29, "electronic_permittivity": 5.26, "refractive_index_at_589_nm": 2.42, "refractive_index_at_589_nm_by_polarisation": {"along a": 2.48, "along b": 2.34, "along c": 2.44}, "birefringence_at_long_wavelengths": 0.119, "birefringence_at_589_nm": 0.134, "abbe_number": 13, "onset_of_direct_absorption_at_1_per_μm_eV": 3.32, "onset_above_band_gap_eV": 0.68, "onset_of_direct_absorption_at_10_per_μm_eV": 3.81, "direct_absorption_at_589_nm_per_μm": 0, "efficiency_of_an_ideal_solar_cell_0.5_μm_thick_by_direct_absorption_percent": 1.6}, "ground_state": {"method": "r²SCAN", "program": "dft", "energy_above_hull_meV_per_atom": 0, "magnetic_order": "none"}, "notes_on_the_results": {"notes": ["Every transition is moved up by 0.59 eV, which makes the least direct gap 3.27 eV, as in HSE06. The band gap in HSE06 is 2.64 eV, and without phonons nothing is absorbed between the two.", "The transition across r²SCAN's least direct gap, at the zone-boundary point k = (0, 1, 0), is allowed: its Kane energy 2|p|²/m is 1.72 eV, as a mean over polarisations (0.00 along a, 0.00 along b and 5.2 along c).", "Some polarisation reaches 1 per μm at 3.27 eV, and at 3.53 eV all of them do, a spread of 0.26 eV. By axis, it is first reached at 3.38 eV along a, 3.53 eV along b and 3.27 eV along c.", "Up to 10 eV, the mean ε₂, smoothed by 0.1 eV, has peaks of 11 at 5.2 eV and 10 at 5.8 eV.", "Sunlight (AM1.5G) offers 4.6 mA/cm² above the band gap of 2.64 eV, of which a film 500 nm thick on a mirror, with no reflection at its front, absorbs 0.8 by direct transitions. With only the radiative loss of a perfect absorber with that gap, a film's efficiency would be 1.6%. With so indirect a gap a real film also absorbs with a phonon's help, as silicon does, and could be far more efficient."]}, "run_times": {"this_property": ["HSE06 single point with band energies (6 atoms, 108 k-points, bands at 2 k-points): 12 s on 16 vCPUs (AMD EPYC).", "r²SCAN single point with independent-particle optics (6 atoms, 150 k-points, 75-point k-mesh for the optics, 51 bands, k·p interpolation between the k-points): 15 s on 4 vCPUs (AMD EPYC).", "r²SCAN single point with independent-particle optics (6 atoms, 150 k-points, 1 k-point for the optics, 12 empty bands): 4 s on 4 vCPUs (AMD EPYC).", "Together these used 4.5 vCPU-minutes."]}}